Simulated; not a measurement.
{"formula": "Bi2RuO6", "space_group": "P4_2/mnm", "property": "lattice thermal conductivity", "of": {"temperature_K": 300}, "method": {"name": "the phonons' Boltzmann equation with three-phonon, four-phonon and isotope scattering but none by electrons or spins, and wave-like tunnelling between branches, on forces from r²SCAN", "program": "The DFT code, phono3py 4.13 and FourPhonon 1.3, with our own scripts for the force constants", "known_error": "In our test on six metals, against the lattice's part in published calculations that have the electrons' scattering, three came within 15% and three were about 2 to 4 times too high, and four carbides and nitrides that we checked for their high values were 4 to 9 times too high."}, "notes": ["The crystal is taken as perfectly ordered, and any mixing of its elements on one kind of site, as in a solid solution, would usually lower the conductivity, and greatly if their masses differ widely.", "The conductivity is a mean over directions, for the perfect lattice as it is at 0 K, whether or not that survives to this temperature.", "The force constants were fitted to the forces in 34 randomly displaced supercells, without the long-range forces of Born charges, which need a gap.", "In r²SCAN the crystal has no gap, or one of under 0.1 eV. Heat that electrons carry, which is most of a good metal's, is left out, and so is their scattering of phonons. In our test, InAs, InSb and black phosphorus, whose calculated gaps are under 0.1 eV, came within 13% of their measured conductivities. Cu, TiC and θ-TaN came within 15% of the lattice's part in published calculations that have that scattering, but W was 4 times as high. Al was about 2 to 3.5 times as high as published even without it. TiN, HfN, TaC and NbC, which were checked for their high values, were 4 to 9 times as high as published lattice parts.", "The strongest bonds set the cubic forces' share, which says little of a loosely held atom.", "The carriers' medians are weighted by the heat that each mode carries, and that of the free path needn't be the product of the other two. These medians follow whichever modes still carry the heat, so more scattering can raise them.", "Branches are counted from the lowest at each wavevector.", "The phonons' mesh has 405 wavevectors, and a listed mode's share of the heat is that of all its equivalent wavevectors together. The modes nearest Γ also stand for the longer waves that the mesh misses, so their shares, and those of the lowest frequencies, depend on the mesh.", "Tunnelling between branches is in the conductivity, and is left out of the shares of the heat and of the medians.", "The heat capacity and the diffusivity too are the vibrations' alone.", "The supercells' electrons are smeared by 0.2 eV, which weakens any anomaly that comes from the Fermi surface.", "Wavevectors q are in the reciprocal axes of the conventional cell.", "The vibrations are calculated without spin–orbit coupling, which can shift them with such heavy atoms.", "The remaining notes are on the crystal's structure and ground state.", "Without a U, r²SCAN can turn an insulating oxide or halide with moments into a metal.", "The magnetic orders were compared without spin–orbit coupling, which is strong on Ru, and can change which is lowest.", "r²SCAN can give a metal moments that are too large, or that the real one lacks, and can choose the wrong order."], "caution": "Some of these results are doubtful; see the notes after them.", "structure": {"cell": {"a": 4.973, "c": 10.072}, "sites": [["Bi", "4e", 0, 0, 0.3338], ["Ru", "2a", 0, 0, 0], ["O", "4f", 0.2779, 0.2779, 0], ["O", "8j", 0.318, 0.318, 0.3528]], "relaxed_in": "r²SCAN", "starting_structure": "a calculated one from the Alexandria database"}, "values": {"conductivity_W_per_m_K": 3.2, "conductivity_by_axis_W_per_m_K": {"a": 3.1, "b": 3.1, "c": 3.3}, "isotopically_pure_conductivity_W_per_m_K": 3.2, "conductivity_in_100_nm_grains_W_per_m_K": 2.7, "conductivity_by_axis_within_one_100_nm_grain_W_per_m_K": {"a": 2.7, "b": 2.7, "c": 2.8}, "frequency_below_which_heat_is_carried_in_100_nm_grains_cm-1": {"50%": 63, "90%": 211}, "percent_of_heat_by_the_lowest_three_branches_in_100_nm_grains": 43, "lattice_thermal_diffusivity_mm2_per_s": 1.3, "isochoric_heat_capacity_MJ_per_m3_K": 2.51, "heat_carriers": {"median_free_path_nm": 9.3, "median_speed_km_per_s": 2.3, "median_lifetime_ps": 4.2, "percent_of_heat_capacity_that_carries_half_the_heat": 2.3}, "frequency_below_which_heat_is_carried_cm-1": {"50%": 55, "90%": 157}, "percent_of_heat_by_frequency_cm-1": {"0 to 50": 40, "50 to 100": 36, "100 to 150": 13, "150 to 200": 3, "200 to 250": 1, "250 to 300": 1, "300 to 350": 1, "350 to 400": 1, "400 to 450": 1, "over 450": 4}, "percent_of_heat_by_branch": {"1": 21, "2": 17, "3": 10, "4": 5, "5": 14, "6": 2, "7 to 54": 31}, "modes_that_carry_the_most_heat": [{"branch": 5, "at": "q = (1/9, 0, 1/5)", "equivalent_wavevectors": 8, "frequency_cm-1": 50, "speed_km_per_s": 4.8, "lifetime_ps": 8.8, "percent_of_heat": 4.0}, {"branch": 1, "at": "q = (1/9, 0, 0)", "equivalent_wavevectors": 4, "frequency_cm-1": 17, "speed_km_per_s": 2.3, "lifetime_ps": 54, "percent_of_heat": 3.3}, {"branch": 5, "at": "q = (0, 0, 1/5)", "equivalent_wavevectors": 2, "frequency_cm-1": 40, "speed_km_per_s": 5.9, "lifetime_ps": 17, "percent_of_heat": 2.9}, {"branch": 1, "at": "q = (1/9, 0, 1/5)", "equivalent_wavevectors": 8, "frequency_cm-1": 25, "speed_km_per_s": 2.3, "lifetime_ps": 26, "percent_of_heat": 2.7}, {"branch": 3, "at": "q = (1/9, 0, 0)", "equivalent_wavevectors": 4, "frequency_cm-1": 33, "speed_km_per_s": 4.2, "lifetime_ps": 11, "percent_of_heat": 2.4}, {"branch": 2, "at": "q = (2/9, 1/9, 0)", "equivalent_wavevectors": 8, "frequency_cm-1": 38, "speed_km_per_s": 4.2, "lifetime_ps": 7.6, "percent_of_heat": 2.0}, {"branch": 2, "at": "q = (1/9, 0, 1/5)", "equivalent_wavevectors": 8, "frequency_cm-1": 32, "speed_km_per_s": 3.3, "lifetime_ps": 9.2, "percent_of_heat": 1.9}, {"branch": 1, "at": "q = (2/9, 1/9, 1/5)", "equivalent_wavevectors": 16, "frequency_cm-1": 36, "speed_km_per_s": 2.5, "lifetime_ps": 9.6, "percent_of_heat": 1.7}], "heat_capacity_weighted_anharmonic_linewidth_percent_of_frequency": 4.0, "cubic_forces_at_classical_thermal_displacements_percent_of_harmonic": 17, "four_phonon_percent_of_heat_carrying_phonons_scattering": 10, "tunnelling_percent_of_conductivity": 16}, "ground_state": {"method": "r²SCAN", "program": "dft", "energy_above_hull_meV_per_atom": 67, "magnetic_order": "antiferromagnetic"}, "notes_on_the_results": {"notes": ["The forces are those of the antiferromagnetic state that was calculated, at 0 K. Its spins then have less symmetry than the crystal, so the fit averages the force constants over their domains, and misses the harmonic forces by 3.0%. Heat that the spins carry is left out, and so is their scattering of phonons. That scattering would lower the lattice's part, above all where the spins are disordered.", "The conductivity would be 10% higher without four-phonon scattering, and unchanged in the relaxation-time approximation.", "Our own correction for the longest sound waves, which phono3py's mesh samples poorly, gives 9% of the conductivity.", "The grains' walls are taken to scatter every phonon. The conductivity in grains includes 0.51 W/(m K) of tunnelling, which was calculated again with the walls' scattering added to the modes' widths. The values by axis within one grain include tunnelling.", "Tunnelling isn't calculated again for the mean values without four-phonon scattering and with one isotope of each element, but is held at 0.51 W/(m K).", "By the fitted force constants, the lowest optical mode at Γ is 38 cm⁻¹, moving the atoms mostly perpendicular to c, with 89% of its kinetic energy on Bi and 11% on O; and the lowest mode of the waves that double the cell, at Z, is 28 cm⁻¹, moving the atoms mostly perpendicular to c, with 82% of its kinetic energy on Bi and 11% on O. Under 40 cm⁻¹ the fit can be off by tens of cm⁻¹, and can hide a weak instability. A mode can be low because its atoms are heavy, so these shares needn't show which atom is held most loosely. But a separate calculation by frozen waves gave 25i cm⁻¹ for the lowest mode of the waves that double the cell. So at least one of the two calculations is off there, and the conductivity may be too.", "At 300 K its phonons are strongly damped. Heat then also shifts their frequencies, which is left out, and can change the value by a third or more.", "The fitted force constants give no imaginary phonon.", "Its harmonic spectrum, by frozen waves, leaves it unsettled whether any mode is imaginary. The lowest came out at 25i cm⁻¹ at R.", "The remaining notes are on the crystal's structure and ground state.", "The crystal lies 67 meV per atom above another structure of this formula, one built by analogy with a form of Bi₂WO₆, in space group C2/m."]}, "run_times": {"this_property": ["Drawing of randomly displaced supercells: 3 s on 4 vCPUs (Intel Xeon).", "r²SCAN single point, 28 runs (spin-polarised): from 2.2 min (108 atoms, 12 k-points) to 7.1 min (180 atoms, 12 k-points) on 16 vCPUs (AMD EPYC), summing to 2.1 h.", "r²SCAN single point, 10 runs (spin-polarised): from 3.2 min (108 atoms, 48 k-points) to 6.4 min (180 atoms, 16 k-points) on 32 vCPUs (AMD EPYC), summing to 53 min.", "phono3py and FourPhonon, phonon Boltzmann transport with three-phonon scattering and randomly sampled four-phonon processes, after a fit of force constants to given forces (18 atoms, 405 three-phonon q-points): 3.0 min on 16 vCPUs (Intel Xeon).", "Together these used 62 vCPU-hours."]}}